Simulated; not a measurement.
{"formula": "Ag2SbBS4", "space_group": "Pmn2_1", "property": "surface energy and band edges", "of": {"face": "(1 0 0)", "terminations": ["SbBS2, with S at 1.58 Å beneath it as cut", "S, with 2 Ag at 0.53 Å beneath it as cut"]}, "method": {"name": "r²SCAN on a slab", "program": "dft"}, "notes": ["The cut breaks 5.2 Ag–S (2.55 to 2.58 Å), 2.6 B–S (1.90 Å) and 2.6 Sb–S (2.73 Å) bonds per nm², for the two new faces together.", "The slab's two sides differ, so its energy and stress are their means, and any pair of numbers is in the order of the terminations.", "The slab is bare and stoichiometric. A learned potential (PET-OMat) chose its cut.", "The values leave out spin–orbit coupling.", "The remaining notes are on the crystal's structure and ground state.", "r²SCAN puts Cu's and Ag's filled d levels too high, so such a compound's gap is typically 0.6 to 1.1 eV too narrow, and can close."], "caution": "Some of these results are doubtful; see the notes after them.", "values": {"mean_surface_energy_J_per_m2": null, "ionisation_energy_eV": null, "electron_affinity_eV": null}, "structure": {"cell": {"a": 8.461, "b": 6.434, "c": 6.02}, "sites": [["Ag", "4b", 0.2524, 0.1869, 0], ["Sb", "2a", 0, 0.2893, 0.4675], ["B", "2a", 0, 0.6552, 0.9903], ["S", "2a", 0, 0.371, 0.8803], ["S", "2a", 0, 0.6499, 0.3214], ["S", "4b", 0.1871, 0.8003, 0.9076]], "relaxed_in": "r²SCAN", "starting_structure": "a calculated one from the Alexandria database", "slab": {"atoms": 48, "thickness_A": 25.4, "surface_cell": {"a": 6.02, "b": 6.43, "gamma": 90.0}}}, "ground_state": {"method": "r²SCAN", "program": "dft", "energy_above_hull_meV_per_atom": 58, "magnetic_order": "none"}, "notes_on_the_results": {"notes": ["As cut, the slab has an electric field inside, from a polar cut or from charge that passes between its sides, and it wasn't relaxed. Another termination of this face needn't have one. Such a field tilts a slab's levels, and makes its energy depend on its thickness. So its figures are unreliable, and none is given as a value."], "on_the_method": {"known_error": "None applies, since it gives no value."}}, "run_times": {"this_property": ["The learned potential PET-OMat, first guess at the structure, which DFT may not use (16 atoms): 16 s on 4 vCPUs (AMD EPYC).", "The learned potential PET-OMat, screening and relaxations of candidate slabs, 3 runs (at most 128 atoms): from 68 s (1 face) to 9.5 min (12 faces) on 16 vCPUs (AMD EPYC), summing to 12 min.", "r²SCAN relaxation in a fixed cell, 8 runs (cell with vacuum): from 9 s (32 atoms, 6 k-points, 6 steps) to 50 s (48 atoms, 6 k-points, 7 steps) on 16 vCPUs, summing to 4.8 min.", "r²SCAN single point, 10 runs: from 13 s (16 atoms, 48 k-points) to 49 s (32 atoms, 8 k-points, cell with vacuum) on 4 vCPUs (Intel Xeon), summing to 4.9 min.", "r²SCAN single point, 8 runs: from 20 s (48 atoms, 8 k-points, cell with vacuum) to 5.4 min (48 atoms, 81 k-points, cell with vacuum) on 16 vCPUs, summing to 9.4 min.", "r²SCAN single point with band energies, 4 runs (48 atoms, cell with vacuum): from 39 s (8 k-points, bands at 14 k-points) to 83 s (16 k-points, bands at 16 k-points) on 16 vCPUs, summing to 4.3 min.", "r²SCAN single point with band energies, 2 runs (16 atoms, bands at 1 k-point): 12 s (24 k-points) and 17 s (54 k-points) on 4 vCPUs (Intel Xeon).", "HSE06 single point with band energies (16 atoms, 54 k-points, bands at 5 k-points): 36 s on 16 vCPUs (AMD EPYC).", "HSE06 single point, 4 runs (32 atoms, 4 k-points, cell with vacuum): 28 to 96 s each on 16 vCPUs, summing to 3.8 min.", "Together these used 9.6 vCPU-hours.", "These runs were for 5 cuts of its faces together."]}}